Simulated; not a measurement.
{"formula": "Sc5Zr5Sb6", "space_group": "Amm2", "property": "Mössbauer parameters", "of": {"nucleus": "121Sb"}, "method": {"name": "r²SCAN", "program": "dft", "known_error": "In our tests its isomer shifts missed 16 measured ones by 0.5 mm/s on average, and its quadrupole couplings missed 83 measured ones of various elements, three of them Sb's, by 10% in the median."}, "notes": ["The parameters are for atoms at rest. Velocities are for the γ ray of 37.13 keV. The coupling is eQVzz, for the ground level's tabulated quadrupole moment Q of −543 mb (Stone, IAEA, INDC(NDS)-0833, 2021). A site's number counts its element's sites in the structure's order.", "The isomer shift is against InSb, from the density at the nucleus by a straight line that is fitted to the measured shifts of 16 sites. In our tests that line put InSb itself at +0.47 mm/s, and not at zero. How well it ranks similar crystals hasn't been tested.", "Spin–orbit coupling is left out, which can move the gradients at and beside Sb. In our tests it moved some heavy elements' by next to nothing, and Bi's in Bi₂Se₃ by over half."], "structure": {"cell": {"a": 5.824, "b": 14.729, "c": 8.512}, "sites": [["Sc", "2a", 0, 0, 0], ["Sc", "4d", 0, 0.128, 0.3868], ["Sc", "4e", 0.5, 0.129, 0.1311], ["Zr", "2b", 0.5, 0, 0.5207], ["Zr", "8f", 0.2504, 0.1662, 0.7576], ["Sb", "2a", 0, 0, 0.641], ["Sb", "2b", 0.5, 0, 0.8797], ["Sb", "4d", 0, 0.1907, 0.0678], ["Sb", "4e", 0.5, 0.1919, 0.449]], "relaxed_in": "r²SCAN", "starting_structure": "a calculated one from the Alexandria database"}, "values": {"sites": {"Sb1": {"isomer_shift_mm_per_s": 2.03, "quadrupole_coupling_mm_per_s": -2.87, "Vzz_1e21_V_per_m2": 6.55, "asymmetry": 0.56, "Vzz_axis": "along a"}, "Sb2": {"isomer_shift_mm_per_s": 1.98, "quadrupole_coupling_mm_per_s": -2.28, "Vzz_1e21_V_per_m2": 5.21, "asymmetry": 0.71, "Vzz_axis": "along a"}, "Sb3": {"isomer_shift_mm_per_s": 1.91, "quadrupole_coupling_mm_per_s": -2.83, "Vzz_1e21_V_per_m2": 6.45, "asymmetry": 0.71, "Vzz_axis": "along a"}, "Sb4": {"isomer_shift_mm_per_s": 1.93, "quadrupole_coupling_mm_per_s": -3.13, "Vzz_1e21_V_per_m2": 7.13, "asymmetry": 0.79, "Vzz_axis": "along a"}}, "mean_isomer_shift_mm_per_s": 1.95}, "ground_state": {"method": "r²SCAN", "program": "dft", "energy_above_hull_meV_per_atom": 0, "magnetic_order": "none"}, "notes_on_the_results": {"notes": ["By Löwdin's projections, Sb1's valence shell holds 1.49 s and 3.82 p electrons, of which the p orbital along the axis of Vzz holds 1.24 electrons, and the two across it 1.29 each on average; Sb3's valence shell holds 1.51 s and 3.89 p electrons, of which the p orbital along the axis of Vzz holds 1.27 electrons, and the two across it 1.31 each on average; Sb4's valence shell holds 1.50 s and 3.84 p electrons, of which the p orbital along the axis of Vzz holds 1.26 electrons, and the two across it 1.29 each on average. These counts move charge from anions to cations, so they compare only between sites with like neighbours, and to about 0.03 electron. In our tests an imbalance of under 0.2 electron followed the gradient poorly. In a few test crystals an s electron was worth about −19 mm/s of shift, and a p electron +1."]}, "run_times": {"this_property": ["r²SCAN single point with electric field gradients, 2 runs (16 atoms): 25 s (252 k-points) and 41 s (576 k-points) on 16 vCPUs (AMD EPYC).", "r²SCAN single point (16 atoms, 252 k-points): 32 s on 16 vCPUs (AMD EPYC).", "Together these used 26 vCPU-minutes."]}}